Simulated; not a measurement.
{"formula": "TlScGeCl6", "space_group": "P312", "property": "Bader charges", "method": {"name": "r²SCAN+rVV10, with Bader's analysis of the density", "program": "our DFT code", "known_error": "In our tests on over 100 crystals, our DFT code's and VASP's mean charges of an element differed by 0.01 e in the median, and by about 0.3 e at most, in perchlorates, where our DFT code's match a calculation with all the electrons."}, "notes": ["A Bader charge is not an oxidation state: in a salt it's usually smaller, and in an alloy it also counts how the atoms share the space.", "Our own script averages the atoms' charges, and gives any maximum of the density on a bond between two like atoms of a non-metal or metalloid to those atoms.", "The values leave out spin–orbit coupling.", "The remaining notes are on the crystal's structure and ground state.", "The gap of a halide in r²SCAN+rVV10 is typically 25 to 35% too narrow, by our tests."], "structure": {"cell": {"a": 6.732, "c": 6.656}, "sites": [["Tl", "1a", 0, 0, 0], ["Sc", "1d", "1/3", "2/3", 0.5], ["Ge", "1f", "2/3", "1/3", 0.5], ["Cl", "6l", 0.0172, 0.3829, 0.2816]], "relaxed_in": "r²SCAN+rVV10", "starting_structure": "a calculated one from the Alexandria database"}, "values": {"mean_charges_e": {"Tl": 0.8, "Sc": 2.01, "Ge": 1.21, "Cl": -0.67}, "mean_basin_volumes_Å3": {"Tl": 32.4, "Sc": 9.7, "Ge": 16.1, "Cl": 32.6}}, "ground_state": {"method": "r²SCAN+rVV10", "program": "our DFT code", "energy_above_hull_meV_per_atom": 41, "magnetic_order": "none"}, "notes_on_the_results": {"notes": ["The basins leave out 3% of the cell, where the density is under 0.001 electrons per bohr³."]}, "run_times": {"this_property": ["Our DFT code, r²SCAN+rVV10 single point with Bader charges (9 atoms, 150 k-points): 22 s on 4 vCPUs (Intel Xeon)."]}}